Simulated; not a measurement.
{"fragment": "CH3N(CH3)CHCH", "formula": "C4H8N", "face": "CoSi₂(110)", "about": "Part of a network of reactions for the thermal atomic layer deposition of CoSi2 on itself. The slab was cut from the crystal at rev-vdW-DF2's lattice (a = 5.349 Å), and is 7.6 Å thick, with its lowest 60% of atoms held and Co and Si outermost. In rev-vdW-DF2 its surface energy is 16% above that of the lowest face that was tried, (111), at chemical potentials midway between those of the film's equilibria with its two neighbouring solids. In rev-vdW-DF2's tests of this slab with Cl, CO and an adatom, a finer k-mesh than the energies' moved an energy of adsorption by up to 0.03 eV (1.8%), a wider cell (where the site was the same) by 0.02 eV (1.3%), and more held layers by 0.03 eV (1.8%), where the percentages are of those energies' mean size.", "method": "Plane-wave PAW DFT. rev-vdW-DF2 made the structures and vibrations, from starts that learned potentials proposed, and r²SCAN+rVV10, optB88-vdW and RPBE are single points on those structures. optB88-vdW is close kin to rev-vdW-DF2, so their agreement shows little, and RPBE has no dispersion, so it binds large fragments too weakly. A star marks what is adsorbed. Each fragment is alone in its cell on a clean face, where a film that grows is crowded and rough. Energies are electronic, with no zero-point energy unless they say so. The slab is Co30Si60, with its lowest 54 atoms held, in a cell of 1.21 nm² by 25 Å, with a dipole correction. Its k-mesh is 2×2 shifted for structures and 3×3 shifted for energies, which are extrapolated from a Gaussian smearing of 0.2 eV. Each energy had a search for lower electronic states. rev-vdW-DF2's also tested for a magnet, and the other methods have spin only where it found one. Free molecules and solids were relaxed in rev-vdW-DF2 too, in cells and meshes of their own, and each method has one cutoff for them and the slab. Atoms count as bonded within 1.22 times the sum of their covalent radii plus 0.1 Å, and hollows of different stacking aren't told apart. Wavenumbers are with the slab held still, so by the reduced mass the stretch of a bond to one of its atoms is too low, by up to about half where that atom is much the lighter.", "search": "The learned potential PET-MAD relaxed 112 starts, which were made by docking it at random sites. It then tried 96 changes to the lowest. Another learned potential relaxed 144 more starts. DFT relaxed 5 of the proposed structures.", "known_errors": ["Against 9 binding energies of H, O and small molecules on Ru, Rh and Ir, derived from measurements, the mean absolute error was 0.33 eV (29% of the mean size) in rev-vdW-DF2, 0.49 (43%) in r²SCAN+rVV10, 0.33 (29%) in optB88-vdW and 0.29 (25%) in RPBE. In rev-vdW-DF2, all of them were too strong. RPBE's error is mostly that of NH₃ and two alkanes, which it binds too weakly or not at all. In rev-vdW-DF2, 7 differences between them of over 0.2 eV (0.61 on average) were 25% off, and 100% had the right sign. So rev-vdW-DF2 missed our pass mark (0.2 eV and 25%, with differences under 50% off and 85% right in sign). Trends between faces are barely tested. No measured case had a halogen, a precursor or a large ligand, or was on Mo or a compound.", "A random 75 early fragments were searched again, about three times as hard and from another seed. In rev-vdW-DF2 that found a state over 0.1 eV lower (3% of a mean formation energy) in 6 of them, by at most 0.8 eV. The larger ones among them had had about 50 to 65 starts on PET-MAD, where later ones have 112."], "formation_energy_eV": {"reaction": "4 CH4(g) + NH3(g) → CH3N(CH3)CHCH* + 5.5 H2(g)", "rev-vdW-DF2": 3.1, "r²SCAN+rVV10": 3.45, "optB88-vdW": 3.06, "RPBE": 4.67, "range": "1.61 eV, 45% of their mean size (0.39 eV without RPBE)", "signs": "agree"}, "in_rev-vdW-DF2": {"bonded": "C to 1 Co and 1 Si; C to 1 Co", "bonds_to_the_slab_Å": {"C1–Si(s)": [1.86], "C1–Co(s)": [2.1], "C3–Co(s)": [2.36]}, "own_bonds_Å": {"C1–C3": 1.41, "C3–N5": 1.36, "N5–C6": 1.45, "N5–C10": 1.46}, "bader_charge_e": -0.58, "bader_charges_e": {"C1": -0.82, "C3": 0.39, "N5": -1.08, "C6": 0.34, "C10": 0.34}, "work_function_eV": {"clean": 5.09, "with_it": 4.04}, "d_band_centre_of_the_bonded_atoms_when_clean_eV": -1.17, "largest_move_of_a_slab_atom_Å": 0.17, "wavenumbers_cm-1": "47 57 87 161 169 186 214 242 351 415 441 496 711 787 828 878 1040 1070 1079 1118 1134 1226 1245 1358 1394 1403 1425 1430 1439 1455 1520 2851 2886 2991 2998 3019 3043 3048 3056", "poses_and_their_eV_above_it_on_the_structures_mesh": [["C to 1 Co and 1 Si; C to 1 Co", 0.0], ["C to 1 Co and 1 Si; C to 1 Co; N to 1 Si", 0.01], ["C to 1 Co and 1 Si; C to 1 Co", 0.3], ["C to 2 Si", 0.33]], "structure_Å": "C1 0.00 0.00 1.44; H2 -0.68 -0.85 1.58; C3 1.06 0.20 2.35; H4 1.55 1.17 2.40; N5 1.46 -0.65 3.33; C6 0.92 -1.99 3.45; H7 1.12 -2.36 4.46; H8 -0.17 -1.99 3.28; H9 1.39 -2.68 2.72; C10 2.79 -0.46 3.90; H11 2.80 -0.78 4.95; H12 3.07 0.60 3.83; H13 3.53 -1.05 3.33; Co(s) 1.58 -0.34 0.11; Si(s) -0.33 1.20 0.05"}, "run_times": ["a search for a fragment's poses with the learned potential PET-MAD (103 atoms): 1,310 s on 16 vCPUs (Intel Xeon).", "relaxations with a learned potential, and not DFT (103 atoms): 31 s on one shared H100.", "rev-vdW-DF2 relaxation of a slab, 6 runs (90 to 103 atoms): 25 to 427 s each on 16 vCPUs (AMD EPYC, Intel Xeon).", "rev-vdW-DF2 single point on a slab, with a search for lower electronic states, 4 runs (90 to 103 atoms): 59 to 735 s each on 16 vCPUs (AMD EPYC, Intel Xeon).", "r²SCAN+rVV10 single point on a slab, with a search for lower electronic states, 2 runs (90 to 103 atoms): 132 to 214 s each on 16 vCPUs (AMD EPYC, Intel Xeon).", "optB88-vdW single point on a slab, with a search for lower electronic states, 2 runs (90 to 103 atoms): 101 to 154 s each on 16 vCPUs (AMD EPYC, Intel Xeon).", "RPBE single point on a slab, with a search for lower electronic states, 2 runs (90 to 103 atoms): 38 to 44 s each on 16 vCPUs (AMD EPYC).", "rev-vdW-DF2 force constants of an adsorbate by finite differences in the DFT code, 3 runs (103 atoms): 282 to 619 s each on 16 vCPUs (AMD EPYC)."]}